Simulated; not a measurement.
{"formula": "AgMgF3", "space_group": "R-3", "property": "refractive index and optical absorption", "method": {"name": "r²SCAN by independent particles, moved to HSE06's gap, without excitons, local fields, phonons or spin–orbit coupling", "program": "our DFT code", "known_error": "In our tests on 54 crystals with direct gaps over 1.2 eV, it missed the refractive index measured below the gap by 3% on average, while Abbe numbers were about a quarter too high, and absorption near the edge was often only half the measured."}, "notes": ["The onsets share the error of HSE06's gap. In our tests on 80 compounds of Cu or Ag, HSE06 missed the measured gap by 0.35 eV on average, and was usually too narrow.", "The remaining notes are on the crystal's structure and ground state.", "r²SCAN puts Cu's and Ag's filled d levels too high, so such a compound's gap is typically 1 to 2 eV too narrow, and can close."], "caution": "Some of these results are doubtful; see the notes after them.", "values": {"refractive_index_at_long_wavelengths": 1.53, "electronic_permittivity": 2.33, "refractive_index_at_589_nm": 1.54, "birefringence_at_long_wavelengths": 0.005, "birefringence_at_589_nm": 0.005, "abbe_number": 56, "onset_of_direct_absorption_at_1_per_μm_eV": 4.68, "onset_above_band_gap_eV": 0.69, "onset_of_direct_absorption_at_10_per_μm_eV": 7.03, "direct_absorption_at_589_nm_per_μm": 0, "efficiency_of_an_ideal_solar_cell_0.5_μm_thick_by_direct_absorption_percent": 0.0}, "structure": {"cell": {"a": 5.293, "c": 16.491}, "sites": [["Ag", "6c", 0, 0, 0.1443], ["Mg", "6c", 0, 0, 0.339], ["F", "18f", 0.0095, 0.3874, 0.9329]], "relaxed_in": "r²SCAN", "starting_structure": "a calculated one from the Alexandria database"}, "ground_state": {"method": "r²SCAN", "program": "our DFT code", "energy_above_hull_meV_per_atom": 46, "magnetic_order": "none"}, "repeats": [{"of": "an absorption spectrum", "report": ["Optical spectrum by independent particles, in VASP with r²SCAN, on the structure that r²SCAN relaxed in our DFT code, without excitons, local fields, phonons or spin–orbit coupling. It takes from our DFT code what the highest bands add to ε₁. VASP's own direct gap at our DFT code's k-point is 2.46 eV, against 2.47 in our DFT code. VASP's spectrum is moved to the first run's gaps in HSE06, which weren't repeated here.", "It gives: Kane energy of the transition across the least direct gap, 0.01 eV; photon energy at which absorption reaches 1 per μm, 4.72 eV; height of the onset of absorption above the band gap, 0.72 eV; absorption coefficient at 589 nm, 0.00 per μm; spread of the onset of absorption between polarisations, 0.21 eV; refractive index at 589 nm, 1.54; birefringence at 589 nm, 0.004; electronic permittivity by independent particles, 2.32; Abbe number, 56.6; long-wave birefringence by independent particles, 0.004; limiting solar efficiency of a film 500 nm thick, 0.0%."]}], "notes_on_the_results": {"notes": ["Every transition is moved up by 1.53 eV, which makes the least direct gap 3.99 eV, as in HSE06. That is also its band gap.", "The transition across r²SCAN's least direct gap, at Γ, is forbidden or nearly so: its Kane energy 2|p|²/m is under 0.01 eV. The first transition at that point whose mean Kane energy is 1 eV or more lies 2.80 eV higher.", "Direct absorption that is under 1 per μm, but can still matter in a thick piece, begins at the least direct gap of 3.99 eV.", "Some polarisation reaches 1 per μm at 4.55 eV, and at 4.79 eV all of them do, a spread of 0.24 eV. By axis, it is first reached at 4.79 eV across c and 4.55 eV along c.", "Up to 11 eV, the mean ε₂, smoothed by 0.1 eV, has a peak of 1.6 at 10.5 eV.", "Spin–orbit coupling, which is left out, narrows the band gap by 0.08 eV, and may move the onsets by as much.", "The remaining notes are on the crystal's structure and ground state.", "The crystal lies 46 meV per atom above another structure of this formula, one from the Materials Project in space group R-3c."]}, "run_times": {"this_property": ["Our DFT code, HSE06 single point with band energies (10 atoms, 81 k-points, bands at 3 k-points): 19 s on 16 vCPUs (AMD EPYC).", "Our DFT code, r²SCAN single point with independent-particle optics (10 atoms, 162 k-points, 81-point k-mesh for the optics, 80 bands, k·p interpolation between the k-points): 27 s on 4 vCPUs (AMD EPYC).", "Our DFT code, r²SCAN single point with independent-particle optics (10 atoms, 162 k-points, 1 k-point for the optics, 15 empty bands): 10 s on 4 vCPUs (AMD EPYC).", "Together these used 7.5 vCPU-minutes."]}}